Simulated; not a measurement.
{"formula": "Sr2Rh3PdAs4", "space_group": "P-4m2", "property": "Bader charges", "method": {"name": "r²SCAN, with Bader's analysis of the density", "program": "our DFT code", "known_error": "In our tests on over 100 crystals, our DFT code's and VASP's mean charges of an element differed by 0.01 e in the median, and by about 0.3 e at most, in perchlorates, where our DFT code's match a calculation with all the electrons."}, "notes": ["Sites are numbered by element in the order of the structure's list, and are given only where an element's atoms differ by 0.05 e or more.", "A Bader charge is not an oxidation state: in a salt it's usually smaller, and in an alloy it also counts how the atoms share the space.", "Our own script averages the atoms' charges, and gives any maximum of the density on a bond between two like atoms of a non-metal or metalloid to those atoms.", "Electrons between the atoms, as in an electride, count as an atom's unless the density has a maximum there."], "values": {"mean_charges_e": {"Sr": 1.41, "Rh": -0.44, "Pd": -0.31, "As": -0.3}, "charges_of_unlike_sites_e": {"Rh1": -0.34, "Rh2": -0.48, "As1": -0.24, "As2": -0.24, "As3": -0.36}, "mean_basin_volumes_Å3": {"Sr": 17.5, "Rh": 19.5, "Pd": 19.2, "As": 19.5}}, "structure": {"cell": {"a": 4.411, "c": 9.808}, "sites": [["Sr", "2g", 0, 0.5, 0.2557], ["Rh", "1a", 0, 0, 0], ["Rh", "2g", 0, 0.5, 0.6143], ["Pd", "1b", 0.5, 0.5, 0], ["As", "1c", 0.5, 0.5, 0.5], ["As", "1d", 0, 0, 0.5], ["As", "2g", 0, 0.5, 0.8683]], "relaxed_in": "r²SCAN", "starting_structure": "a calculated one from the Alexandria database"}, "ground_state": {"method": "r²SCAN", "program": "our DFT code", "energy_above_hull_meV_per_atom": 47, "magnetic_order": "none"}, "run_times": {"this_property": ["Our DFT code, r²SCAN single point with Bader charges (10 atoms, 486 k-points): 55 s on 4 vCPUs (AMD EPYC)."]}}